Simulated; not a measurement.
{"formula": "CaMgZn", "space_group": "Pnma", "property": "Bader charges", "method": {"name": "r²SCAN, with Bader's analysis of the density", "program": "our DFT code", "known_error": "In our tests on over 100 crystals, our DFT code's and VASP's mean charges of an element differed by 0.01 e in the median, and by about 0.3 e at most, in perchlorates, where our DFT code's match a calculation with all the electrons."}, "notes": ["A Bader charge is not an oxidation state: in a salt it's usually smaller, and in an alloy it also counts how the atoms share the space.", "Our own script averages the atoms' charges, and gives any maximum of the density on a bond between two like atoms of a non-metal or metalloid to those atoms.", "Electrons between the atoms, as in an electride, count as an atom's unless the density has a maximum there."], "caution": "The crystal's structure or ground state is in some doubt; see the notes after the results.", "values": {"mean_charges_e": {"Ca": 1.31, "Mg": 1.07, "Zn": -2.38}, "mean_basin_volumes_Å3": {"Ca": 16.3, "Mg": 12.5, "Zn": 44.7}}, "structure": {"cell": {"a": 7.566, "b": 4.424, "c": 8.788}, "sites": [["Ca", "4c", 0.0281, 0.25, 0.1766], ["Mg", "4c", 0.1425, 0.25, 0.5569], ["Zn", "4c", 0.2716, 0.25, 0.8701]], "relaxed_in": "r²SCAN", "starting_structure": "a calculated one from the Alexandria database"}, "ground_state": {"method": "r²SCAN", "program": "our DFT code", "energy_above_hull_meV_per_atom": 17, "magnetic_order": "none"}, "notes_on_the_results": {"notes": ["The remaining notes are on the crystal's structure and ground state.", "Learned potentials relaxed some other structures of this formula and put them higher, and DFT didn't calculate them, so one may still be lower."]}, "run_times": {"this_property": ["Our DFT code, r²SCAN single point with Bader charges (12 atoms, 320 k-points): 17 s on 16 vCPUs (AMD EPYC)."]}}